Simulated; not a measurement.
{"formula": "ZrNiAl", "space_group": "P-62m", "property": "plasma frequency and Fermi velocity", "method": {"name": "r²SCAN", "program": "The DFT code and BoltzTraP2 26.3.1", "known_error": "In our tests on 28 metals, its plasma frequencies missed the measured ones by 13% in the median and were mostly too high, most of all in the magnets Fe and FeSn, at 1.7 and 2.6 times the measured."}, "notes": ["BoltzTraP2 interpolated the bands from 140 irreducible k-points. The sums over the Fermi surface are at 300 K, without spin–orbit coupling. The plasma frequency is Drude's, unscreened. All electrons are taken to have one mean free path λ, which isn't calculated. Correlations that make electrons heavier are left out."], "caution": "Some of these results are doubtful; see the notes after them.", "values": {"plasma_frequency_eV": 2.84, "rms_fermi_velocity_1e5_m_per_s": 3.94, "resistivity_times_mean_free_path_1e-16_ohm_m2": 24.7, "lowest_plasma_frequency_eV": 1.12, "highest_plasma_frequency_eV": 4.66, "resistivity_times_mean_free_path_along_best_axis_1e-16_ohm_m2": 9.4, "resistivity_times_mean_free_path_along_worst_axis_1e-16_ohm_m2": 131}, "structure": {"cell": {"a": 6.884, "c": 3.474}, "sites": [["Zr", "3f", 0.4092, 0, 0], ["Ni", "1a", 0, 0, 0], ["Ni", "2d", "1/3", "2/3", 0.5], ["Al", "3g", 0.752, 0, 0.5]], "relaxed_in": "r²SCAN", "starting_structure": "a calculated one from the Materials Project"}, "ground_state": {"method": "r²SCAN", "program": "dft", "energy_above_hull_meV_per_atom": 0, "magnetic_order": "none"}, "notes_on_the_results": {"notes": ["The plasma frequency is 1.12 eV in the ab plane and 4.66 along c, with a root mean square of 2.84.", "The resistivity times λ is 131 × 10⁻¹⁶ Ω m² in the ab plane and 9.40 along c, with a harmonic mean of 24.7.", "Its free electrons move almost only along one direction. Such a metal often opens a gap by a Peierls distortion, which needs a larger cell or less symmetry than the relaxation allows."]}, "run_times": {"this_property": ["r²SCAN single point with band energies, 2 runs (9 atoms, 396 k-points): 30 s (bands at 56 k-points) and 46 s (bands at 140 k-points) on 4 vCPUs.", "r²SCAN single point with band energies (9 atoms, 396 k-points, bands at 320 k-points): 10 s on 16 vCPUs (AMD EPYC).", "BoltzTraP2, band interpolation and Boltzmann transport, 2 runs (9 atoms, 5 bands): 4 s (56 irreducible k-points) and 4 s (140 irreducible k-points) on 4 vCPUs (AMD EPYC).", "Together these used 8.3 vCPU-minutes."]}}